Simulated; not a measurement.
{"formula": "Fr2NaAcF6", "space_group": "Fm-3m", "property": "refractive index and optical absorption", "method": {"name": "r²SCAN with spin–orbit coupling, by independent particles, with the shift that would give HSE06's gap without the coupling, and without excitons, local fields or phonons", "program": "dft", "known_error": "In our tests it missed 15 measured gaps of compounds of Tl, Pb or Bi by 0.4 eV on average, mostly too low, and eight refractive indices were 4% too high."}, "notes": ["Each transition is smeared by 0.1 eV, which limits how well an onset is placed.", "The onsets rest on HSE06's gap, which is too narrow in such halides, and leave out excitons, which lower a real edge and so take back part of that error. In our tests on five, that gap lay from 1.5 eV under the measured edge of absorption to 0.3 above it.", "The remaining notes are on the crystal's structure and ground state.", "Nearly all the compounds of Fr from which the hull is built are copies of like elements' compounds, so a missing competing phase is likelier than usual.", "The gap of a halide in r²SCAN is typically 25 to 35% too narrow, by our tests.", "With spin–orbit coupling a gap in r²SCAN is usually too narrow, so it needn't be nearer the real one than the gap without."], "values": {"refractive_index_at_long_wavelengths": 1.54, "electronic_permittivity": 2.39, "refractive_index_at_589_nm": 1.55, "abbe_number": 77, "onset_of_direct_absorption_at_1_per_μm_eV": 7.97, "onset_above_band_gap_eV": 0.44, "onset_of_direct_absorption_at_10_per_μm_eV": 8.81, "direct_absorption_at_589_nm_per_μm": 0, "efficiency_of_an_ideal_solar_cell_0.5_μm_thick_by_direct_absorption_percent": 0.0}, "structure": {"cell": {"a": 9.458}, "sites": [["Fr", "8c", 0.25, 0.25, 0.25], ["Na", "4a", 0, 0, 0], ["Ac", "4b", 0.5, 0.5, 0.5], ["F", "24e", 0.246, 0, 0]], "relaxed_in": "r²SCAN", "starting_structure": "a guess, made by putting other elements into another crystal's structure, with its cell estimated from like compounds, by learned potentials and a fit to DFT's volumes"}, "ground_state": {"method": "r²SCAN", "program": "dft", "energy_above_hull_meV_per_atom": 36, "magnetic_order": "none"}, "notes_on_the_results": {"notes": ["Every transition is moved up by 1.11 eV, which without the coupling would make the least direct gap 8.00 eV, as in HSE06. The coupling narrows r²SCAN's least direct gap by 0.27 eV, to 6.63 eV, which the shift makes 7.73 eV. It narrows r²SCAN's band gap by 0.22 eV, and the same change turns the 7.75 eV in HSE06 into 7.53 eV.", "Up to 15 eV, the mean ε₂, smoothed by 0.1 eV, has peaks of 3.7 at 10.7 eV, 3.3 at 12.8 eV and 2.5 at 14.5 eV.", "Without the coupling, by the same functional and shift, absorption would reach 1 per μm at 8.13 eV, which is 0.38 eV above its band gap of 7.75 eV; the index at 589 nm would be 1.55; the Abbe number would be 81.0; a film's efficiency would be 0.0%."]}, "run_times": {"this_property": ["r²SCAN single point (10 atoms, 4×4×4 k-mesh): 14 s on 4 vCPUs (Intel Xeon).", "HSE06 single point with band energies (10 atoms, 3×3×3 k-mesh, bands at 4 k-points): 18 s on 16 vCPUs (Intel Xeon).", "r²SCAN+SOC single point with band energies (10 atoms, 4×4×4 k-mesh, with a search for the band edges over many further k-points): 25 s on 16 vCPUs (AMD EPYC).", "r²SCAN+SOC single point with independent-particle optics (10 atoms, 4×4×4 k-mesh, 24×24×24 k-mesh for the optics, 118 empty bands): 24 min on 16 vCPUs (AMD EPYC).", "r²SCAN single point with independent-particle optics (10 atoms, 4×4×4 k-mesh, 24×24×24 k-mesh for the optics, 59 empty bands): 2.4 min on 16 vCPUs (Intel Xeon).", "r²SCAN single point with independent-particle optics (10 atoms, 5×5×5 k-mesh, 59 empty bands, k·p interpolation between the k-points): 2.5 min on 4 vCPUs (Intel Xeon).", "Together these used 7.4 vCPU-hours."]}}